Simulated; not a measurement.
{"formula": "CsLaNb2O7", "space_group": "P4/mmm", "property": "refractive index and optical absorption", "method": {"name": "r²SCAN by independent particles, moved to HSE06's gap, without excitons, local fields, phonons or spin–orbit coupling", "program": "dft", "known_error": "In our tests on 54 crystals with direct gaps over 1.2 eV, it missed the refractive index measured below the gap by 3% on average, while Abbe numbers were about a quarter too high, and absorption near the edge was often only half the measured."}, "notes": ["r²SCAN misplaces the f levels of La, so the transitions from or to them are unreliable.", "The onsets share the error of HSE06's gap. In our tests on 25 oxides of early transition metals to which it gave 2 to 4 eV, HSE06 missed the measured gap, mostly an edge of absorption, by 0.4 eV on average, and was usually too wide.", "The remaining notes are on the crystal's structure and ground state.", "The gap in r²SCAN is typically 20 to 30% too narrow, by our tests."], "values": {"refractive_index_at_long_wavelengths": 2.04, "electronic_permittivity": 4.15, "refractive_index_at_589_nm": 2.09, "refractive_index_at_589_nm_by_polarisation": {"across c": 2.07, "along c": 2.11}, "birefringence_at_long_wavelengths": 0.045, "birefringence_at_589_nm": 0.039, "abbe_number": 30, "onset_of_direct_absorption_at_1_per_μm_eV": 4.31, "onset_above_band_gap_eV": 1.24, "onset_of_direct_absorption_at_10_per_μm_eV": 5.08, "direct_absorption_at_589_nm_per_μm": 0, "efficiency_of_an_ideal_solar_cell_0.5_μm_thick_by_direct_absorption_percent": 0.2}, "structure": {"cell": {"a": 3.901, "c": 11.359}, "sites": [["Cs", "1a", 0, 0, 0], ["La", "1b", 0, 0, 0.5], ["Nb", "2h", 0.5, 0.5, 0.3002], ["O", "1d", 0.5, 0.5, 0.5], ["O", "2h", 0.5, 0.5, 0.1441], ["O", "4i", 0, 0.5, 0.3372]], "relaxed_in": "r²SCAN", "starting_structure": "a measured one from the Crystallography Open Database"}, "ground_state": {"method": "r²SCAN", "program": "dft", "energy_above_hull_meV_per_atom": 10, "magnetic_order": "none"}, "notes_on_the_results": {"notes": ["Every transition is moved up by 1.01 eV, which makes the least direct gap 3.35 eV, as in HSE06. The band gap in HSE06 is 3.07 eV, and without phonons nothing is absorbed between the two.", "The transition across r²SCAN's least direct gap, at Γ, is weak: its Kane energy 2|p|²/m is 0.04 eV, as a mean over polarisations (0.06 across c and 0.00 along c). That is summed over the 3 transitions within about 0.03 eV of the lowest. The first transition at that point whose mean Kane energy is 1 eV or more lies 1.02 eV higher.", "Direct absorption that is under 1 per μm, but can still matter in a thick piece, begins at the least direct gap of 3.35 eV.", "Some polarisation reaches 1 per μm at 4.30 eV, and at 5.43 eV all of them do, a spread of 1.13 eV. By axis, it is first reached at 4.30 eV across c and 5.43 eV along c.", "Up to 10 eV, the mean ε₂, smoothed, has a peak of 6.4 at 7.3 eV.", "Sunlight (AM1.5G) offers 1.5 mA/cm² above the band gap of 3.07 eV, of which a film 500 nm thick on a mirror, with no reflection at its front, absorbs 0.1. With only the radiative loss of a perfect absorber with that gap, a film's efficiency would be 0.2%."]}, "run_times": {"this_property": ["HSE06 single point with band energies (11 atoms, 50 k-points, bands at 3 k-points): 46 s on 16 vCPUs (AMD EPYC).", "r²SCAN single point with independent-particle optics, 2 runs (11 atoms, 100 k-points): 8 s (1 k-point for the optics, 39 empty bands) and 95 s (59 empty bands) on 4 vCPUs (AMD EPYC).", "Together these used 19 vCPU-minutes."]}}